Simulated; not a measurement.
{"formula": "RbBSe3", "space_group": "P2_1/c", "property": "refractive index and optical absorption", "method": {"name": "r²SCAN+rVV10 by independent particles, moved to HSE06's gap, without excitons, local fields, phonons or spin–orbit coupling", "program": "dft", "known_error": "In our tests on 54 crystals with direct gaps over 1.2 eV, it missed the refractive index measured below the gap by 3% on average, while Abbe numbers were about a quarter too high, and absorption near the edge was often only half the measured."}, "notes": ["The onsets share the error of HSE06's gap. In our tests on 150 semiconductors to which it gave 1 to 4 eV, HSE06 missed the measured gap by 0.3 eV on average, and was up to about 1 eV too narrow in ionic ones.", "Coordinates of k are in the reciprocal axes of the conventional cell.", "The remaining notes are on the crystal's structure and ground state.", "The gap in r²SCAN+rVV10 is typically 20 to 30% too narrow, by our tests."], "values": {"refractive_index_at_long_wavelengths": 2.24, "electronic_permittivity": 5.0, "refractive_index_at_589_nm": 2.37, "refractive_index_at_589_nm_by_polarisation": {"along a": 2.16, "along b": 2.26, "perpendicular to the ab plane": 2.67}, "birefringence_at_long_wavelengths": 0.379, "birefringence_at_589_nm": 0.51, "abbe_number": null, "onset_of_direct_absorption_at_1_per_μm_eV": 2.77, "onset_above_band_gap_eV": 0.27, "onset_of_direct_absorption_at_10_per_μm_eV": 3.03, "direct_absorption_at_589_nm_per_μm": 0, "efficiency_of_an_ideal_solar_cell_0.5_μm_thick_by_direct_absorption_percent": 7.5}, "structure": {"cell": {"a": 7.211, "b": 12.312, "c": 6.169, "beta": 105.11}, "sites": [["Rb", "4e", 0.2437, 0.0764, 0.2948], ["B", "4e", 0.1982, 0.7294, 0.1789], ["Se", "4e", 0.0353, 0.6921, 0.8633], ["Se", "4e", 0.2969, 0.5872, 0.3384], ["Se", "4e", 0.4427, 0.6805, 0.6767]], "relaxed_in": "r²SCAN+rVV10", "starting_structure": "a measured one from the Crystallography Open Database"}, "ground_state": {"method": "r²SCAN+rVV10", "program": "dft", "energy_above_hull_meV_per_atom": 0, "magnetic_order": "none"}, "notes_on_the_results": {"notes": ["Every transition is moved up by 0.67 eV, which makes the least direct gap 2.62 eV, as in HSE06. The band gap in HSE06 is 2.50 eV, and without phonons nothing is absorbed between the two.", "The transition across r²SCAN+rVV10's least direct gap, at a point near k = (0.05, 0, 0.26), is weak: its Kane energy 2|p|²/m is 0.10 eV, as a mean over polarisations. The first transition at that point whose mean Kane energy is 1 eV or more lies 2.05 eV higher.", "Some polarisation reaches 1 per μm at 2.67 eV, and at 2.89 eV all of them do, a spread of 0.22 eV. The first polarisation lies at 8° from c and the last perpendicular to the bc plane, 84° apart.", "Up to 10 eV, the mean ε₂, smoothed, has peaks of 2.7 at 3.3 eV and 8.6 at 6.9 eV.", "The mean index rises by 0.1565 from 656 to 486 nm, for an Abbe number of 8.8, which doesn't count, since the crystal absorbs at or near those wavelengths.", "Sunlight (AM1.5G) offers 6.2 mA/cm² above the band gap of 2.50 eV, of which a film 500 nm thick on a mirror, with no reflection at its front, absorbs 3.7 by direct transitions. With only the radiative loss of a perfect absorber with that gap, a film's efficiency would be 7.5%."]}, "run_times": {"this_property": ["HSE06 single point with band energies (20 atoms, 18 k-points, bands at 9 k-points): 45 s on 32 vCPUs (AMD EPYC).", "r²SCAN+rVV10 single point with independent-particle optics, 2 runs (20 atoms, 40 k-points): 28 s (1 k-point for the optics, 36 empty bands) and 5.4 min (95 empty bands) on 16 vCPUs (AMD EPYC).", "Together these used 2.0 vCPU-hours."]}}